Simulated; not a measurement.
{"formula": "La2RhPt3Sn4", "space_group": "P-4m2", "property": "optical response and colour of a metal", "method": {"name": "r²SCAN", "program": "dft", "known_error": "In our tests on 21 metals, its reflectance near 633 nm missed the measured one by 4 percentage points in the median, but by 19 to 28 in copper, TiN and AuAl₂, and in an earlier test by 38 in VN."}, "notes": ["The spectrum is that of independent particles, without local fields or spin–orbit coupling. The free electrons' damping isn't calculated, but taken as 0.1 eV. The transitions between bands are smeared by 0.1 eV, and their lifetimes, which would smooth peaks and dips, are left out.", "A reflectance is a flat surface's at normal incidence, and the colour is that of its mirror reflection in daylight. They and ε are means over polarisations. The film is free-standing and has that mean ε, and the sunlight is AM1.5G. The sphere is far smaller than the wavelength, and a value for a range is a mean over photon energy.", "r²SCAN misplaces the f levels of La, so the transitions from or to them are unreliable.", "The lowest plasmon is taken as the first energy at which ε₁ rises through zero with an ε₂ under 2, or under 5 if that zero is sharp. The strongest peak of energy loss can lie far higher. Over 8 eV ε₁ often grazes zero, so the plasmon can be many eV wide, and another zero could have counted. Its energy hasn't been tested against measurement."], "values": {"unscreened_plasma_energy_of_free_electrons_eV": 3.86, "least_unscreened_plasma_energy_over_polarisations_eV": 1.98, "polarisation_of_plasmon_and_onset": "across c", "lowest_plasmon_eV": 12.46, "interband_onset_eV": null, "reflectance_percent": {"450 nm": 39, "550 nm": 51, "633 nm": 51, "650 nm": 51}, "permittivity_at_633_nm": {"ε1": -0.82, "ε2": 15}, "interband_ε2": {"0.5 eV": 69, "0.75 eV": 39, "1 eV": 27, "1.25 eV": 20, "1.5 eV": 18, "2 eV": 15, "3 eV": 9.4, "5 eV": 7.5}, "plasmonic_quality_−ε1/ε2_at_633_nm": 0.05, "colour_CIELAB": {"L*": 76, "a*": -4, "b*": 11, "C*": 12}, "sunlight_absorbed_by_an_opaque_piece_percent": 44, "daylight_through_a_10_nm_film_percent": 32, "width_of_hyperbolic_range_eV": 0.0, "absorption_of_a_small_sphere_in_water_um2_per_um3": {"400 to 700 nm": 21, "700 to 1350 nm": 6.9}, "mean_interband_ε2_from_800_to_2500_nm": 32}, "structure": {"cell": {"a": 4.584, "c": 10.709}, "sites": [["La", "2g", 0, 0.5, 0.2454], ["Rh", "1a", 0, 0, 0], ["Pt", "1b", 0.5, 0.5, 0], ["Pt", "2g", 0, 0.5, 0.6304], ["Sn", "1c", 0.5, 0.5, 0.5], ["Sn", "1d", 0, 0, 0.5], ["Sn", "2g", 0, 0.5, 0.8755]], "relaxed_in": "r²SCAN", "starting_structure": "a calculated one from the Alexandria database"}, "ground_state": {"method": "r²SCAN", "program": "dft", "energy_above_hull_meV_per_atom": 16, "magnetic_order": "none"}, "notes_on_the_results": {"notes": ["The free electrons' plasma energy is 3.86 eV (4.5 across c and 2.0 along c). The plasmon is given for light polarised across c, where the crystal conducts best. That polarisation's ε₁ first rises through zero at 1.49 eV, but with an ε₂ of 18 that is too damped to count as a plasmon. The lowest zero that is sharp, or has little loss, is the plasmon at 12.46 eV.", "For light polarised across c, the ε₂ of the transitions between bands is already over 1 at 0.3 eV, the lowest energy that is looked at, so no onset is given. A clear window, in which it stays under 1 just above the plasmon, is looked for only where the plasmon lies under 5 eV.", "At 633 nm, by axis, ε is 0.13 + 17i across c and −2.7 + 10i along c. Depending on the polarisation, it reflects 51% across c and 49% along c, a contrast of 2 points.", "The absorption of a small sphere of it in water has no strong, clear peak between 0.5 and 5 eV, but rises to 53 μm² per μm³ by 5 eV. The sphere's plasmon needs ε₁ near −3.5 and a small ε₂.", "From 4.65 eV to 5.84 eV, ε₁ is negative for one polarisation and positive for another, and that is the widest of several such stretches. But to count as hyperbolic it has to be larger in size than ε₂ in both, and no such range is 0.05 eV wide. Within that stretch it comes nearest at 5.16 eV, where ε is 2.0 + 6.8i across c and −2.3 + 8.4i along c."]}, "run_times": {"this_property": ["r²SCAN single point with independent-particle optics (10 atoms, 256 k-points, 128-point k-mesh for the optics, 186 bands, k·p interpolation between the k-points): 2.7 min on 4 vCPUs (AMD EPYC)."]}}